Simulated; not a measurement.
{"formula": "Ag2ZnSnTeS3", "space_group": "Cm", "property": "dielectric response", "method": {"name": "r²SCAN perturbation theory for the field, and r²SCAN+rVV10 finite displacements for the vibrations, at 0 K", "program": "dft"}, "notes": ["In our tests on crystals that have gaps under 1.5 eV and no Pb or Bi, the electronic permittivity was up to 40% off.", "The indices and the reflectance, at normal incidence, hold well below the gap and above the vibrations, and the polarisability is by Clausius and Mossotti's relation. A single permittivity is a mean over directions, and the single index and the reflectance follow from the mean electronic permittivity. The principal indices are listed lowest first, and the birefringence is their spread.", "Tensors have x along a and y in the plane of a and b, and a Born tensor is that of the atom at its site's listed position, with a row for each direction of the field. An element's sites are numbered in the structure's order.", "The listed frequencies are harmonic, at Γ and transverse, with each degenerate set given once. Stability away from Γ wasn't calculated.", "The static permittivity is for a cell that keeps its shape, so it leaves out any part from a piezoelectric strain.", "The values leave out spin–orbit coupling.", "The remaining notes are on the crystal's structure and ground state.", "r²SCAN+rVV10 puts Cu's and Ag's filled d levels too high, so such a compound's gap is typically 0.6 to 1.1 eV too narrow, and can close."], "caution": "Some of these results are doubtful; see the notes after them.", "values": {"static_permittivity": 10.9, "electronic_permittivity": 8.03, "ionic_permittivity": 2.87, "refractive_index": 2.83, "principal_refractive_indices": [2.81, 2.834, 2.86], "birefringence": 0.05, "reflectance_below_the_gap": 0.229, "electronic_polarisability_Å3_per_formula_unit": 32.7, "static_permittivity_tensor": [[11.2, 0, 0.04], [0, 11.5, 0], [0.04, 0, 9.98]], "electronic_permittivity_tensor": [[8.03, 0, 0.02], [0, 7.9, 0], [0.02, 0, 8.18]], "born_charges_e": [{"site": "Ag", "mean": 1.12, "tensor": [[1.1, 0.08, 0], [-0.02, 1.04, 0.06], [0.04, 0.02, 1.23]]}, {"site": "Zn", "mean": 2.13, "tensor": [[2.38, 0, -0.1], [0, 2.37, 0], [0.05, 0, 1.63]]}, {"site": "Sn", "mean": 3.12, "tensor": [[3.27, 0, 0.11], [0, 3.24, 0], [-0.12, 0, 2.86]]}, {"site": "Te", "mean": -1.32, "tensor": [[-2.06, 0, -0.02], [0, -0.65, 0], [-0.11, 0, -1.25]]}, {"site": "S1", "mean": -1.94, "tensor": [[-2.84, 0, 0.12], [0, -1.26, 0], [0.3, 0, -1.71]]}, {"site": "S2", "mean": -2.12, "tensor": [[-1.48, -0.21, -0.06], [-0.04, -2.88, -0.18], [-0.09, -0.34, -2.0]]}], "infrared_active_frequencies_cm-1": [38, 42, 49, 55, 64, 80, 108, 120, 145, 149, 161, 188, 197, 210, 261, 267, 282, 297, 308, 318, 335], "permittivity_that_each_adds": [0.04, 0.01, 0.05, 0.0, 0.0, 0.0, 0.12, 0.29, 0.02, 0.1, 0.35, 0.04, 0.15, 0.35, 0.01, 0.37, 0.16, 0.18, 0.28, 0.11, 0.22], "other_optical_frequencies_cm-1": [], "highest_polar_longitudinal_frequency_cm-1": 351}, "structure": {"cell": {"a": 8.11, "b": 7.781, "c": 7.404, "beta": 123.28}, "sites": [["Ag", "4b", 0, 0.2048, 0], ["Zn", "2a", 0.4929, 0, 0.458], ["Sn", "2a", 0.9841, 0, 0.4739], ["Te", "2a", 0.3864, 0, 0.7382], ["S", "2a", 0.8362, 0, 0.6823], ["S", "4b", 0.372, 0.2468, 0.2395]], "relaxed_in": "r²SCAN+rVV10", "starting_structure": "a calculated one from the Open Quantum Materials Database"}, "ground_state": {"method": "r²SCAN+rVV10", "program": "dft", "energy_above_hull_meV_per_atom": 80, "magnetic_order": "none"}, "notes_on_the_results": {"notes": ["The least direct gap is only 0.33 eV in r²SCAN, whose gaps are usually too narrow, so the electronic permittivity and the figures that follow from it may be too large. In our tests r²SCAN's ε∞ was 7% above measurement in GaAs, but 29% in Cu₂O, whose band edge has d states.", "Of the 2.87 that the ions add to the mean permittivity, 0.37 comes from the vibration at 267 cm⁻¹ (kinetic energy 82% S and 16% Zn), 0.35 from that at 210 cm⁻¹ (84% S and 12% Ag) and 0.35 from that at 161 cm⁻¹ (43% Zn and 42% Te). The lowest vibration that adds 0.1 or more is at 108 cm⁻¹ (50% Ag, 33% Te and 11% Zn), and adds 0.12. The polar vibrations' mean frequency, weighted by what each adds and taken over inverse squares, is 167 cm⁻¹. That leaves out those under 49 cm⁻¹, which together add only 0.05.", "The lowest optical vibration's kinetic energy is 38% Ag, 24% Sn, 20% Zn and 13% S, and the highest one's 82% S and 17% Sn."], "on_the_method": {"known_error": "In our tests against measurements, in r²SCAN, electronic permittivities over 5, in transition metals' compounds, were typically 16% too high (12 crystals), and static ones under 20 in those compounds were 13% off (10, mostly measured at room temperature)."}}, "run_times": {"this_property": ["r²SCAN+rVV10 finite-difference Γ-point phonons with their ground state (8 atoms, 180 k-points): 2.6 min on 16 vCPUs (AMD EPYC).", "r²SCAN DFPT permittivity and Born charges with their ground state (8 atoms, 180 k-points, further k-points of its own for the field's response): 1.8 min on 16 vCPUs (AMD EPYC).", "Together these used 70 vCPU-minutes."]}}